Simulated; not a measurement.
{"formula": "BaSm2Ti4O12", "space_group": "Pm", "property": "the electronic and static permittivities, Born charges and optical vibrations at Γ", "method": {"name": "the dielectric response, starting from the crystal as relaxed in PBE+D3", "program": "Our DFT code and perhaps", "run_in": "PBE+D3", "as_run": ["Our DFT code calculated the response to a field by perturbation theory in PBE+D3, for the relaxed crystal."], "by_quantity": ["birefringence: PBE+D3, of the electrons alone, at long wavelengths; in size", "refractive index: PBE+D3, of the electrons alone, at long wavelengths"], "in_general": "Perturbation theory gives the electronic permittivity and, except in most magnets, the Born charges. Where it can't take the ground state's functional, another stands in. Harmonic vibrations give the ions' part. Against measurements, r²SCAN's electronic permittivity was typically 5% off (HSE06's 2%), at worst 31% high or 66% low, and the top frequency 3%. Across 120 crystals, r²SCAN's static permittivity was typically 4% off below 20, and 21% above. Our DFT code gives the electrons' response and force constants. A repeat uses VASP. Our own scripts take slopes where runs give only forces or Berry phases, impose symmetry and sum rules, find the modes, and apply Gonze and Lee's formulas.", "caveats": ["The real crystal is orthorhombic, with some Ba and some vacancies on the Sm sites at random. This is an ordered model of it.", "Our PAW files hold the 4f electrons of Sm in the core, as those of a trivalent ion, so its 4f moments and levels are left out unless a method treats that shell by name."]}, "values": {"electronic_permittivity": 6.02, "static_permittivity": null, "refractive_index": 2.453, "birefringence": 0.078, "lowest_optical_vibration_at_Γ_in_cm⁻¹": null, "highest_vibration_at_Γ_without_the_longitudinal_shift_in_cm⁻¹": null, "highest_vibration_at_Γ_with_the_longitudinal_shift_in_cm⁻¹": null}, "structure": {"cell": {"a": 12.19, "b": 7.622, "c": 22.491, "beta": 90.36}, "sites": [["Ba", "1a", 0.0014, 0, -0.0007], ["Ba", "1a", 0.1029, 0, 0.2689], ["Ba", "1a", 0.299, 0, 0.6433], ["Ba", "1a", 0.6155, 0, 0.1526], ["Ba", "1a", 0.8032, 0, 0.7596], ["Ba", "1b", 0.1158, 0.5, 0.2548], ["Ba", "1b", 0.3045, 0.5, 0.632], ["Ba", "1b", 0.5989, 0.5, 0.1361], ["Ba", "1b", 0.7987, 0.5, 0.7491], ["Sm", "1a", 0.1157, 0, 0.8239], ["Sm", "1a", 0.2024, 0, 0.4544], ["Sm", "1a", 0.3007, 0, 0.0733], ["Sm", "1a", 0.4002, 0, 0.9057], ["Sm", "1a", 0.5146, 0, 0.4048], ["Sm", "1a", 0.6016, 0, 0.5705], ["Sm", "1a", 0.7097, 0, 0.9567], ["Sm", "1a", 0.7862, 0, 0.3216], ["Sm", "1a", 0.9, 0, 0.4996], ["Sm", "1b", 0.0137, 0.5, 0.9948], ["Sm", "1b", 0.102, 0.5, 0.8253], ["Sm", "1b", 0.2095, 0.5, 0.4404], ["Sm", "1b", 0.2875, 0.5, 0.0767], ["Sm", "1b", 0.407, 0.5, 0.8943], ["Sm", "1b", 0.6131, 0.5, 0.5743], ["Sm", "1b", 0.7069, 0.5, 0.9425], ["Sm", "1b", 0.7962, 0.5, 0.3257], ["Sm", "1b", 0.8961, 0.5, 0.4901], ["Ti", "2c", 0.0008, 0.2493, 0.3852], ["Ti", "2c", 0.0428, 0.2495, 0.7079], ["Ti", "2c", 0.0836, 0.2508, 0.1176], ["Ti", "2c", 0.1048, 0.2552, 0.554], ["Ti", "2c", 0.2061, 0.2493, 0.9459], ["Ti", "2c", 0.308, 0.2483, 0.3434], ["Ti", "2c", 0.3198, 0.2457, 0.7829], ["Ti", "2c", 0.3612, 0.2482, 0.1904], ["Ti", "2c", 0.4056, 0.2568, 0.5102], ["Ti", "2c", 0.5045, 0.252, 0.0123], ["Ti", "2c", 0.5434, 0.249, 0.6879], ["Ti", "2c", 0.5803, 0.2545, 0.2876], ["Ti", "2c", 0.6048, 0.243, 0.8416], ["Ti", "2c", 0.6945, 0.2607, 0.4488], ["Ti", "2c", 0.803, 0.2563, 0.0588], ["Ti", "2c", 0.8201, 0.254, 0.6112], ["Ti", "2c", 0.8613, 0.253, 0.2119], ["Ti", "2c", 0.9035, 0.2499, 0.8818], ["O", "1a", 0.0304, 0, 0.4012], ["O", "1a", 0.0417, 0, 0.7274], ["O", "1a", 0.1014, 0, 0.0983], ["O", "1a", 0.0758, 0, 0.5392], ["O", "1a", 0.2296, 0, 0.97], ["O", "1a", 0.2665, 0, 0.3503], ["O", "1a", 0.2948, 0, 0.7705], ["O", "1a", 0.3903, 0, 0.1685], ["O", "1a", 0.4366, 0, 0.5012], ["O", "1a", 0.4612, 0, 1.0069], ["O", "1a", 0.5164, 0, 0.6731], ["O", "1a", 0.6121, 0, 0.274], ["O", "1a", 0.6414, 0, 0.8436], ["O", "1a", 0.6815, 0, 0.4716], ["O", "1a", 0.815, 0, 0.0525], ["O", "1a", 0.8034, 0, 0.5886], ["O", "1a", 0.8565, 0, 0.2221], ["O", "1a", 0.8721, 0, 0.8895], ["O", "1b", 0.0197, 0.5, 0.7231], ["O", "1b", 0.1122, 0.5, 0.1246], ["O", "1b", 0.135, 0.5, 0.5546], ["O", "1b", 0.1904, 0.5, 0.9232], ["O", "1b", 0.3133, 0.5, 0.3471], ["O", "1b", 0.3053, 0.5, 0.807], ["O", "1b", 0.3573, 0.5, 0.1753], ["O", "1b", 0.3645, 0.5, 0.5096], ["O", "1b", 0.5361, 0.5, -0.0048], ["O", "1b", 0.5435, 0.5, 0.6712], ["O", "1b", 0.5986, 0.5, 0.3037], ["O", "1b", 0.5808, 0.5, 0.8565], ["O", "1b", 0.7302, 0.5, 0.4268], ["O", "1b", 0.7659, 0.5, 0.0488], ["O", "1b", 0.7924, 0.5, 0.6247], ["O", "1b", 0.8927, 0.5, 0.2303], ["O", "1b", 0.9397, 0.5, 0.896], ["O", "1b", 0.9588, 0.5, 0.3897], ["O", "2c", 0.0198, 0.2294, 0.1898], ["O", "2c", 0.0551, 0.2165, 0.9164], ["O", "2c", 0.075, 0.2884, 0.4685], ["O", "2c", 0.1254, 0.2436, 0.6417], ["O", "2c", 0.1418, 0.2945, 0.3556], ["O", "2c", 0.1587, 0.3048, 0.0246], ["O", "2c", 0.162, 0.2689, 0.7658], ["O", "2c", 0.2431, 0.2336, 0.1321], ["O", "2c", 0.2519, 0.1858, 0.8676], ["O", "2c", 0.2551, 0.1964, 0.5411], ["O", "2c", 0.2768, 0.2385, 0.2554], ["O", "2c", 0.3218, 0.2348, 0.4301], ["O", "2c", 0.3624, 0.2881, 0.9644], ["O", "2c", 0.387, 0.2741, 0.7107], ["O", "2c", 0.4356, 0.2812, 0.0832], ["O", "2c", 0.4479, 0.223, 0.8334], ["O", "2c", 0.4556, 0.2008, 0.3324], ["O", "2c", 0.4663, 0.2597, 0.5862], ["O", "2c", 0.5155, 0.2712, 0.2119], ["O", "2c", 0.5459, 0.2878, 0.4722], ["O", "2c", 0.5788, 0.2128, 0.9283], ["O", "2c", 0.6267, 0.2521, 0.7554], ["O", "2c", 0.6457, 0.2032, 0.0422], ["O", "2c", 0.6603, 0.1933, 0.3696], ["O", "2c", 0.6626, 0.2279, 0.6334], ["O", "2c", 0.7399, 0.2708, 0.2635], ["O", "2c", 0.7429, 0.3104, 0.5287], ["O", "2c", 0.7576, 0.3063, 0.8565], ["O", "2c", 0.7789, 0.2648, 0.1436], ["O", "2c", 0.8308, 0.2648, 0.9693], ["O", "2c", 0.8579, 0.2145, 0.4314], ["O", "2c", 0.8881, 0.2272, 0.6845], ["O", "2c", 0.9319, 0.2222, 0.3125], ["O", "2c", 0.9439, 0.2777, 0.5621], ["O", "2c", 0.9584, 0.2916, 0.0672], ["O", "2c", 0.9604, 0.2458, 0.8071]], "relaxed_in": "PBE+D3", "starting_structure": "a guess, made by putting Sm into the structure of BaNd2Ti4O12 from the Crystallography Open Database"}, "notes_on_the_results": {"notes": ["Our DFT code calculated the response to a field by perturbation theory in PBE+D3, for the relaxed crystal.", "Electronic permittivity ε∞, with the ions held: 6.18 along b, and from 5.80 to 6.07 in the plane of a and c, with a mean of 6.02. Well below the gap and above the vibrations, the mean gives a refractive index of 2.453, and the birefringence is 0.078.", "Born charges in e, as means over directions, with their range over an element's sites: Ba +2.74 to +3.00, Sm +3.84 to +4.19, Ti +5.81 to +6.85, O −3.25 to −2.70.", "The run for the vibrations at Γ was stopped at our time limit, so neither they nor the static permittivity are given."]}, "run_times": {"this_calculation": ["Our DFT code, PBE+D3 DFPT Γ-point phonons, permittivity and Born charges with their ground state, unfinished (171 atoms, 8 k-points): 15 h on 32 vCPUs (AMD EPYC).", "Our DFT code, PBE+D3 DFPT permittivity and Born charges with their ground state (171 atoms, 8 k-points, 8-point k-mesh for the field's response in a reduced basis): 42 min on 32 vCPUs (AMD EPYC).", "Together these used 503 vCPU-hours."]}}